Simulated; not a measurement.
{"molecule": "Fe(CO)2(NO)2", "what": "How dicarbonyldinitrosyliron ionises, takes up an electron and breaks into ions, in the gas", "formula": "C2FeN2O4", "ligands": {"CO": "carbonyl", "NO": "nitrosyl"}, "about": "Each species is calculated as one molecule in vacuum, in its lowest form found. Molecules are chosen to fill series, and some have never been made.", "series": ["The ions of Fe(CO)ₙ(NO)2, in the gas", "The ions of Fe(CO)2(NO)ₙ, in the gas", "Ions by the loss of CO from Fe(CO)2(NO)ₙ, in the gas", "Ions by the loss of NO from Fe(CO)ₙ(NO)2, in the gas"], "method": {"program": "PySCF 2.15.1, with density fitting. Our own code converges most of its orbitals, by direct minimisation, moves the atoms, and does some of its sums in a faster order.", "structures": "Relaxed in ωB97X-D3(BJ) and def2-TZVP (def2-SVP on C and H past 12 atoms), with core potentials beyond Kr, and with diffuse s and p functions for an anion. Differences of its forces gave the harmonic vibrations. Hirshfeld's charges and spins rest on spherical, spin-restricted Hartree–Fock atoms in their ground configurations, with fractional fillings.", "search": "A neutral's shapes, conformers and spins were searched with the learned potential OrbMol-v2, and then with DFT. Each ion was relaxed in its likely spins, first in def2-SVP, from the neutral's structure, from forms that the potential proposed and, with up to 8 atoms, from stretched and bent ones. It's the lowest form that any start reached, even if its bonds changed. Other isomers weren't searched for, and may lie lower.", "energies": "Differences of single points on those structures, with all electrons and scalar relativity (X2C), in x2c-TZVPPall with diffuse s, p and d functions (on H, x2c-TZVPall with a diffuse s). Each electronic state is the lowest found in ωB97X-D3(BJ), and the other methods start from it. Open shells are unrestricted, and so is a singlet where that was found to lower it. The main method is ωB97M-V, whose VV10 term is added after convergence, and B2GP-PLYP is a double hybrid. Each species has the spin that is lowest in ωB97M-V, unless all three other functionals put another lower. PBE0, and r²SCAN more so, tend to spread a hole or an extra electron too widely, which makes such ions too stable. An anion counts only if it holds its electron, in ωB97M-V and at its own structure, since the energy of one that doesn't depends on the basis.", "shared_terms": "Every method's value includes the same spin–orbit shift, from two-component X2C with Boettger's screening, in a split-valence basis, with 30% exact and 70% non-collinear Slater exchange, whose spin part is scaled where a transition metal's spin would otherwise change. In tests that scaling itself lowered a state by up to 0.14 eV (2% of an ionisation energy), and which states had it isn't recorded. The shift can also miss much of a degenerate level's lowering, which matters most in small radicals of heavy metals. Adiabatic values and thresholds are for 0 K, with the same unscaled zero-point energies. Vertical ones have none. An affinity is positive where the anion lies below the neutral.", "neutrals_whose_search_was_refined_in_PBE0-D3(BJ)_in_dft": ["CO", "NO"]}, "checks_against_measurements": ["On 24 measured vertical ionisation energies of transition metals' compounds (d⁰ and d¹⁰ halides and oxides, metallocenes and two carbonyls), ωB97M-V is off by a mean of 0.22 eV (2.3%), which passes the limit of 5% that was set beforehand, as do its trends. It had no case like this one, so this counts as unchecked.", "On 23 measured adiabatic ionisation energies of transition metals' compounds (small oxides, carbonyls, Cp compounds and three monofluorides), ωB97M-V is off by a mean of 0.22 eV (2.9%), which passes the limit of 5% that was set beforehand, as do its trends. It had no case like this one, so this counts as unchecked.", "On 36 measured adiabatic electron affinities of transition metals' compounds (mostly oxides and carbonyls, with only two halides), ωB97M-V is off by a mean of 0.20 eV (9.8%), which passes the limit of 12% that was set beforehand, as do its trends. It had no case like this one, so this counts as unchecked.", "On 14 measured vertical detachment energies (two thirds of them of metal halides' closed-shell anions), ωB97M-V is off by a mean of 0.13 eV (2.7%), but that is too few to judge. It gave no value for 1 more. Its mean signed error is -2.0%, and its largest is 0.22 eV. Its differences between related molecules are 17% off, and 5 of the 5 that are clearly not zero have the right sign. The other methods' mean errors are PBE0-D3(BJ) 11.1% on 14, r²SCAN-D4 15.0% on 14, B2GP-PLYP-D3(BJ) 5.4% on 14, CCSD(T) 1.2% on 14.", "On 16 measured thresholds of dissociative ionisation (of halomethanes, three hydrides and three carbonyls), ωB97M-V is off by a mean of 0.25 eV (2.1%), which passes the limit of 3% that was set beforehand, as do its trends. It had no case like this one, so this counts as unchecked.", "Vertical affinities and the other thresholds have no check of their own."], "check_of_the_search": "120 of these molecules, of up to 25 atoms, were drawn at random and calculated again from other starts, with twice the search. Of 63 main-group ones, 59 kept their ionisation energies and adiabatic affinity within 0.05 eV (about 0.5% of an ionisation energy), and in 1 a value changed by over 0.2 eV or only one search found the ion. Of 57 with a transition metal, 54 kept their ionisation energies and adiabatic affinity within 0.05 eV (about 0.5% of an ionisation energy), and in none a value changed by over 0.2 eV or only one search found the ion.", "check_in_a_second_code": "Psi4 1.11 repeated ωB97M-V's single points for 56 small molecules drawn at random, from its own first guess and with no search for the electronic state. Of 99 adiabatic ionisation energies and affinities, 88 agree within 0.02 eV (about 0.2% of an ionisation energy, or 1% of an affinity), and 9 differ by over 0.1 eV. In 8 of those Psi4's total energies are the higher, as they would be if it stopped in a higher state. The median difference is 0.3 meV. ", "doubts": ["Some of these results are doubtful; see the notes after them."], "ionisation": {"vertical_ionisation_energy": {"eV": {"ωB97M-V": 8.04, "PBE0-D3(BJ)": 8.14, "r²SCAN-D4": 8.34, "B2GP-PLYP-D3(BJ)": 7.87}, "agreement": "They agree on its sign, and span 0.47 eV (6% of ωB97M-V's).", "of_which_eV": {"spin–orbit": 0.0}}, "adiabatic_ionisation_energy": {"eV": {"ωB97M-V": 7.58, "PBE0-D3(BJ)": 7.8, "r²SCAN-D4": 8.27, "B2GP-PLYP-D3(BJ)": 7.42}, "agreement": "They agree on its sign, and span 0.85 eV (11% of ωB97M-V's).", "of_which_eV": {"zero-point": -0.02, "spin–orbit": 0.0}}, "the_ion's_relaxation_from_the_neutral's_structure_in_ωB97M-V_eV": -0.44, "the_orbital_that_is_emptied_in_ωB97M-V": {"percent_on": {"Fe 3d": 70, "C 2p": 12, "O 2p": 10}, "rms_radius_Å": 1.4, "note": "One of the two states is a broken-symmetry singlet, which can make this orbital too local.", "without_that_electron_it_is_a": "doublet"}}, "attachment": {"vertical_electron_affinity": {"eV": {"ωB97M-V": 0.83, "PBE0-D3(BJ)": 0.96, "r²SCAN-D4": 0.95, "B2GP-PLYP-D3(BJ)": 0.76}, "agreement": "They agree on its sign, and span 0.20 eV (24% of ωB97M-V's).", "of_which_eV": {"spin–orbit": 0.0}}, "adiabatic_electron_affinity": {"eV": {"ωB97M-V": 1.64, "PBE0-D3(BJ)": 1.78, "r²SCAN-D4": 1.95, "B2GP-PLYP-D3(BJ)": 1.94}, "agreement": "They agree on its sign, and span 0.31 eV (19% of ωB97M-V's).", "of_which_eV": {"zero-point": 0.03, "spin–orbit": 0.0}}, "anion's_vertical_detachment_energy": {"eV": {"ωB97M-V": 2.5, "PBE0-D3(BJ)": 2.55, "r²SCAN-D4": 2.53, "B2GP-PLYP-D3(BJ)": 2.67}, "agreement": "They agree on its sign, and span 0.17 eV (7% of ωB97M-V's).", "of_which_eV": {"spin–orbit": 0.0}}, "the_ion's_relaxation_from_the_neutral's_structure_in_ωB97M-V_eV": -0.78, "the_extra_electron's_orbital_in_the_relaxed_anion_in_ωB97M-V": {"percent_on": {"Fe 3d": 54, "C 2p": 14, "O 2p": 14, "N 2p": 11}, "rms_radius_Å": 1.7, "note": "One of the two states is a broken-symmetry singlet, which can make this orbital too local.", "without_that_electron_it_is_a": "singlet"}}, "breaking": {"a_threshold_is": "The least energy that an electron has to bring, for two parts at rest in their lowest forms. An ion can appear later than that, since no barrier or rate of breaking is calculated, and attachment happens only at the molecule's resonances, which aren't calculated either. A negative threshold means that the step gives out energy. To break a bond into neutrals or an ion pair, an electron usually has to excite the molecule first, which can take several eV more than the energy given. Only the breaks that are listed were calculated, and another, such as one within a ligand or the loss of H2 or HX, may need less.", "breaks": [{"parts": [{"species": "Fe(CO)(NO)2", "name": "carbonyldinitrosyliron", "spins": {"Fe(CO)(NO)2": "singlet", "Fe(CO)(NO)2⁺": "doublet", "Fe(CO)(NO)2⁻": "doublet"}, "in_ωB97M-V_eV": {"adiabatic ionisation energy": 7.73, "adiabatic electron affinity": 1.44}}, {"species": "CO", "name": "carbon monoxide", "spins": {"CO": "singlet", "CO⁺": "doublet"}, "in_ωB97M-V_eV": {"adiabatic ionisation energy": 14.21}, "notes": ["No form of CO⁻ was found that holds its electron and lies less than 1 eV above CO, in ωB97X-D3(BJ) and without zero-point energy."]}], "thresholds": [{"bond dissociation energy at 0 K": "Fe(CO)2(NO)2 → Fe(CO)(NO)2 + CO", "eV": {"ωB97M-V": 0.84, "PBE0-D3(BJ)": 1.12, "r²SCAN-D4": 1.75, "B2GP-PLYP-D3(BJ)": 1.0}, "agreement": "They agree on its sign, and span 0.91 eV (108% of ωB97M-V's).", "of_which_eV": {"zero-point": -0.1, "spin–orbit": 0.0}}, {"dissociative ionisation": "e⁻ + Fe(CO)2(NO)2 → Fe(CO)(NO)2⁺ + CO + 2 e⁻", "eV": {"ωB97M-V": 8.57, "PBE0-D3(BJ)": 8.89, "r²SCAN-D4": 9.54, "B2GP-PLYP-D3(BJ)": 8.56}, "agreement": "They agree on its sign, and span 0.98 eV (11% of ωB97M-V's).", "of_which_eV": {"zero-point": -0.11, "spin–orbit": 0.0}, "dissociation_energy_of_Fe(CO)2(NO)2⁺_into_these_in_ωB97M-V_eV": 0.98}, {"dissociative ionisation": "e⁻ + Fe(CO)2(NO)2 → Fe(CO)(NO)2 + CO⁺ + 2 e⁻", "eV": {"ωB97M-V": 15.05, "PBE0-D3(BJ)": 15.1, "r²SCAN-D4": 15.58, "B2GP-PLYP-D3(BJ)": 15.02}, "agreement": "They agree on its sign, and span 0.56 eV (4% of ωB97M-V's).", "of_which_eV": {"zero-point": -0.1, "spin–orbit": 0.0}, "dissociation_energy_of_Fe(CO)2(NO)2⁺_into_these_in_ωB97M-V_eV": 7.47}, {"dissociative attachment": "e⁻ + Fe(CO)2(NO)2 → Fe(CO)(NO)2⁻ + CO", "eV": {"ωB97M-V": -0.6, "PBE0-D3(BJ)": -0.38, "r²SCAN-D4": -0.01, "B2GP-PLYP-D3(BJ)": -0.24}, "agreement": "They leave its sign open, as one is within 0.05 eV of zero, and span 0.59 eV (98% of ωB97M-V's).", "of_which_eV": {"zero-point": -0.13, "spin–orbit": 0.0}, "dissociation_energy_of_Fe(CO)2(NO)2⁻_into_these_in_ωB97M-V_eV": 1.03}, {"ion pair": "e⁻ + Fe(CO)2(NO)2 → Fe(CO)(NO)2⁻ + CO⁺ + e⁻", "eV": {"ωB97M-V": 13.61, "PBE0-D3(BJ)": 13.6, "r²SCAN-D4": 13.82, "B2GP-PLYP-D3(BJ)": 13.79}, "agreement": "They agree on its sign, and span 0.22 eV (2% of ωB97M-V's).", "of_which_eV": {"zero-point": -0.12, "spin–orbit": 0.0}}]}, {"parts": [{"species": "Fe(CO)2(NO)", "name": "dicarbonyl(nitrosyl)iron", "spins": {"Fe(CO)2(NO)": "doublet", "Fe(CO)2(NO)⁺": "triplet", "Fe(CO)2(NO)⁻": "singlet"}, "in_ωB97M-V_eV": {"adiabatic ionisation energy": 7.09, "adiabatic electron affinity": 1.66}}, {"species": "NO", "name": "nitric oxide", "spins": {"NO": "doublet", "NO⁺": "singlet", "NO⁻": "triplet"}, "in_ωB97M-V_eV": {"adiabatic ionisation energy": 9.35, "adiabatic electron affinity": 0.11}}], "thresholds": [{"bond dissociation energy at 0 K": "Fe(CO)2(NO)2 → Fe(CO)2(NO) + NO", "eV": {"ωB97M-V": 1.57, "PBE0-D3(BJ)": 1.85, "r²SCAN-D4": 2.56, "B2GP-PLYP-D3(BJ)": 1.41}, "agreement": "They agree on its sign, and span 1.15 eV (73% of ωB97M-V's).", "of_which_eV": {"zero-point": -0.09, "spin–orbit": 0.0}}, {"dissociative ionisation": "e⁻ + Fe(CO)2(NO)2 → Fe(CO)2(NO)⁺ + NO + 2 e⁻", "eV": {"ωB97M-V": 8.66, "PBE0-D3(BJ)": 9.13, "r²SCAN-D4": 10.25, "B2GP-PLYP-D3(BJ)": 8.6}, "agreement": "They agree on its sign, and span 1.65 eV (19% of ωB97M-V's).", "of_which_eV": {"zero-point": -0.1, "spin–orbit": 0.0}, "dissociation_energy_of_Fe(CO)2(NO)2⁺_into_these_in_ωB97M-V_eV": 1.07}, {"dissociative ionisation": "e⁻ + Fe(CO)2(NO)2 → Fe(CO)2(NO) + NO⁺ + 2 e⁻", "eV": {"ωB97M-V": 10.91, "PBE0-D3(BJ)": 11.42, "r²SCAN-D4": 12.15, "B2GP-PLYP-D3(BJ)": 10.75}, "agreement": "They agree on its sign, and span 1.40 eV (13% of ωB97M-V's).", "of_which_eV": {"zero-point": -0.06, "spin–orbit": 0.0}, "dissociation_energy_of_Fe(CO)2(NO)2⁺_into_these_in_ωB97M-V_eV": 3.33}, {"dissociative attachment": "e⁻ + Fe(CO)2(NO)2 → Fe(CO)2(NO)⁻ + NO", "eV": {"ωB97M-V": -0.09, "PBE0-D3(BJ)": 0.01, "r²SCAN-D4": 0.54, "B2GP-PLYP-D3(BJ)": -0.49}, "agreement": "They disagree on its sign, and span 1.03 eV (1144% of ωB97M-V's).", "of_which_eV": {"zero-point": -0.1, "spin–orbit": 0.0}, "dissociation_energy_of_Fe(CO)2(NO)2⁻_into_these_in_ωB97M-V_eV": 1.55}, {"dissociative attachment": "e⁻ + Fe(CO)2(NO)2 → Fe(CO)2(NO) + NO⁻", "eV": {"ωB97M-V": 1.46, "PBE0-D3(BJ)": 1.65, "r²SCAN-D4": 2.26, "B2GP-PLYP-D3(BJ)": 1.35}, "agreement": "They agree on its sign, and span 0.91 eV (62% of ωB97M-V's).", "of_which_eV": {"zero-point": -0.12, "spin–orbit": 0.0}, "dissociation_energy_of_Fe(CO)2(NO)2⁻_into_these_in_ωB97M-V_eV": 3.1}, {"ion pair": "e⁻ + Fe(CO)2(NO)2 → Fe(CO)2(NO)⁺ + NO⁻ + e⁻", "eV": {"ωB97M-V": 8.55, "PBE0-D3(BJ)": 8.93, "r²SCAN-D4": 9.95, "B2GP-PLYP-D3(BJ)": 8.54}, "agreement": "They agree on its sign, and span 1.41 eV (16% of ωB97M-V's).", "of_which_eV": {"zero-point": -0.13, "spin–orbit": 0.0}}]}], "notes": ["In ωB97M-V the lowest dissociative ionisation here is e⁻ + Fe(CO)2(NO)2 → Fe(CO)(NO)2⁺ + CO + 2 e⁻, at 8.57 eV. It's the lowest in the other methods too.", "In ωB97M-V the lowest dissociative attachment here is e⁻ + Fe(CO)2(NO)2 → Fe(CO)(NO)2⁻ + CO, at -0.60 eV. Another is lower in B2GP-PLYP-D3(BJ)."]}, "structures": [{"species": "Fe(CO)2(NO)2", "spin": "singlet", "⟨S²⟩_in_ωB97M-V": 1.84, "starts_relaxed": {"by the learned potential": 16, "by DFT": 1}, "in_ωB97X-D3(BJ)": {"parts": [{"part": "Fe", "count": 1, "Hirshfeld_charge_e": 0.09, "Hirshfeld_spin": -2.15}, {"part": "CO", "count": 2, "distances_Å": {"Fe–C": 1.934}, "Hirshfeld_charge_e": 0.06, "Hirshfeld_spin": 0.03}, {"part": "NO", "count": 2, "distances_Å": {"Fe–N": 1.72}, "Hirshfeld_charge_e": -0.1, "Hirshfeld_spin": 1.05}], "angles_degrees": {"C–Fe–C": [101], "C–Fe–N": [107], "N–Fe–N": [126]}, "zero_point_energy_eV": 0.826, "atoms_Å": "Fe 0.000 0.000 0.000; C -0.367 -1.867 0.346; O -0.518 -2.972 0.523; C -1.665 0.801 0.573; O -2.611 1.331 0.890; N 0.083 0.186 -1.708; O 0.177 0.328 -2.858; N 1.207 0.493 1.122; O 2.047 0.840 1.848"}}, {"species": "Fe(CO)2(NO)2⁺", "spin": "doublet", "⟨S²⟩_in_ωB97M-V": 2.38, "starts_relaxed": {"by the learned potential": 20, "by DFT": 3}, "in_ωB97X-D3(BJ)": {"parts": [{"part": "Fe", "count": 1, "Hirshfeld_charge_e": 0.29, "Hirshfeld_spin": 2.76}, {"part": "CO", "count": 2, "distances_Å": {"Fe–C": 2.105}, "Hirshfeld_charge_e": 0.24, "Hirshfeld_spin": 0.04}, {"part": "NO", "count": 2, "distances_Å": {"Fe–N": 1.743}, "Hirshfeld_charge_e": 0.12, "Hirshfeld_spin": -0.92}], "angles_degrees": {"C–Fe–C": [120], "C–Fe–N": [106], "N–Fe–N": [115]}, "zero_point_energy_eV": 0.804, "atoms_Å": "Fe 0.000 0.000 0.000; C -0.023 -2.080 0.320; O 0.000 -3.185 0.477; C -1.707 1.148 0.448; O -2.593 1.786 0.677; N 0.274 0.209 -1.708; O 0.657 0.448 -2.753; N 1.263 0.617 1.030; O 2.191 1.082 1.497"}}, {"species": "Fe(CO)2(NO)2⁻", "spin": "doublet", "⟨S²⟩_in_ωB97M-V": 2.12, "starts_relaxed": {"by the learned potential": 20, "by DFT": 2}, "in_ωB97X-D3(BJ)": {"parts": [{"part": "Fe", "count": 1, "Hirshfeld_charge_e": -0.02, "Hirshfeld_spin": -1.69}, {"part": "CO", "count": 2, "distances_Å": {"Fe–C": 1.813}, "Hirshfeld_charge_e": -0.15, "Hirshfeld_spin": 0.06}, {"part": "NO", "count": 2, "distances_Å": {"Fe–N": 1.771}, "Hirshfeld_charge_e": -0.34, "Hirshfeld_spin": 1.28}], "angles_degrees": {"C–Fe–C": [93], "C–Fe–N": [110], "N–Fe–N": [121]}, "zero_point_energy_eV": 0.797, "atoms_Å": "Fe 0.000 0.000 0.000; C -0.365 -1.729 0.407; O -0.658 -2.807 0.686; C -1.632 0.561 0.557; O -2.684 0.851 0.925; N 0.139 0.194 -1.755; O -0.209 0.077 -2.894; N 1.260 0.622 1.077; O 1.784 0.837 2.131"}}], "notes_on_the_results": {"doubts": ["In ωB97M-V, Fe(CO)2(NO)2 is a mixture of spins (⟨S²⟩ is 1.84, against 0.00 for a pure singlet), and no energy is corrected for that.", "In ωB97M-V, Fe(CO)2(NO)2⁺ is a mixture of spins (⟨S²⟩ is 2.38, against 0.75 for a pure doublet), and no energy is corrected for that.", "In ωB97M-V, Fe(CO)2(NO)2⁻ is a mixture of spins (⟨S²⟩ is 2.12, against 0.75 for a pure doublet), and no energy is corrected for that.", "In ωB97M-V, Fe(CO)(NO)2 is a mixture of spins (⟨S²⟩ is 2.51, against 0.00 for a pure singlet), and no energy is corrected for that.", "In ωB97M-V, Fe(CO)(NO)2⁺ is a mixture of spins (⟨S²⟩ is 2.44, against 0.75 for a pure doublet), and no energy is corrected for that.", "In ωB97M-V, Fe(CO)(NO)2⁻ is a mixture of spins (⟨S²⟩ is 2.64, against 0.75 for a pure doublet), and no energy is corrected for that.", "In ωB97M-V, Fe(CO)2(NO) is a mixture of spins (⟨S²⟩ is 1.94, against 0.75 for a pure doublet), and no energy is corrected for that.", "In ωB97M-V, Fe(CO)2(NO)⁺ is a mixture of spins (⟨S²⟩ is 2.94, against 2.00 for a pure triplet), and no energy is corrected for that.", "The methods disagree on the spin of Fe(CO)2(NO)⁻: the triplet is lower in r²SCAN-D4, by up to 0.06 eV. The relaxed Fe(CO)2(NO)⁻ is taken as the singlet in every method.", "In ωB97M-V, Fe(CO)2(NO)⁻ is a mixture of spins (⟨S²⟩ is 1.87, against 0.00 for a pure singlet), and no energy is corrected for that.", "In ωB97M-V, Fe(CO)2(NO)2⁺ at the neutral's structure is a mixture of spins (⟨S²⟩ is 2.23, against 0.75 for a pure doublet), and no energy is corrected for that.", "In ωB97M-V, Fe(CO)2(NO)2⁻ at the neutral's structure is a mixture of spins (⟨S²⟩ is 2.23, against 0.75 for a pure doublet), and no energy is corrected for that.", "In ωB97M-V, Fe(CO)2(NO)2 at the anion's structure is a mixture of spins (⟨S²⟩ is 2.16, against 0.00 for a pure singlet), and no energy is corrected for that."]}, "run_times": ["search over shapes, conformers and spins, with the learned potential OrbMol-v2, 3 runs (7 to 9 atoms): 19 to 31 s each on 4 vCPUs (AMD EPYC).", "ωB97X-D3(BJ) relaxations of a neutral species, with its vibrations, and its single points in four functionals and with spin–orbit coupling, and its ions at that structure, its Hartree–Fock orbitals and its dipole in small fields, in PySCF, 3 runs (7 to 9 atoms): 1,275 to 2,497 s each on 8 vCPUs (AMD EPYC).", "search over the ions' shapes, conformers and spins, with the learned potential OrbMol-v2, 3 runs (7 to 9 atoms): 34 to 46 s each on 4 vCPUs (AMD EPYC, Intel Xeon).", "ωB97X-D3(BJ) relaxations of a cation, with its vibrations, and its single points in four functionals and with spin–orbit coupling, in PySCF, 3 runs (7 to 9 atoms): 855 to 1,284 s each on 8 vCPUs (AMD EPYC).", "ωB97X-D3(BJ) relaxations of an anion, with its vibrations, and its single points in four functionals and with spin–orbit coupling, in PySCF, 3 runs (7 to 9 atoms): 916 to 2,362 s each on 8 vCPUs (AMD EPYC).", "ωB97X-D3(BJ) relaxations of a neutral species, with its vibrations, and its single points in four functionals and with spin–orbit coupling, and its ions at that structure, its Hartree–Fock orbitals and its dipole in small fields, in PySCF, 2 runs (2 atoms): 21 to 32 s each on 4 vCPUs (AMD EPYC).", "ωB97X-D3(BJ) relaxations of a cation, with its vibrations, and its single points in four functionals and with spin–orbit coupling, in PySCF, 2 runs (2 atoms): 20 to 26 s each on 4 vCPUs (AMD EPYC).", "ωB97X-D3(BJ) relaxations of an anion, in PySCF (2 atoms): 14 s on 4 vCPUs (AMD EPYC).", "ωB97X-D3(BJ) relaxations of an anion, with its vibrations, and its single points in four functionals and with spin–orbit coupling, in PySCF (2 atoms): 55 s on 4 vCPUs (AMD EPYC).", "a repeat of two charges' ωB97M-V single points, for the orbital between them, in PySCF, 3 runs (9 atoms): 294 to 312 s each on 8 vCPUs (Intel Xeon)."]}